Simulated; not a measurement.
{"formula": "Bi2Se3", "space_group": "P2_1/m", "property": "Seebeck coefficient against doping and temperature", "of": {"carriers": "holes"}, "method": {"name": "Boltzmann equation at a constant relaxation time, on r²SCAN's bands with spin–orbit coupling and without rVV10", "program": "The DFT code and BoltzTraP2 26.3.1", "known_error": "In our tests on 18 doped crystals with gaps under 1 eV in r²SCAN, it missed 76 measured coefficients by 24 μV/K in the median, and nine in ten by under 100. Our checks add no k-points between the lines that a note describes, so a value can occasionally be off by several times what they show, above all where many bands cross near an edge, as in a supercell."}, "notes": ["The undoped values hang on the gap, and the coefficient above all on the assumption that electrons and holes have the same relaxation time. At 300 K they hold only for a perfect crystal, since a real one's defects can outnumber so few carriers.", "Each mass is that of one parabolic band with as many holes and the same conductivity or Seebeck coefficient. Those are of the holes alone, and count the undoped crystal's own among them.", "The values without an axis are for grains of all orientations side by side. In so low a symmetry the axes are the conductivity's principal ones, which are found anew at each doping and temperature.", "While one sign of carrier conducts, the coefficient depends on how the relaxation time changes with energy, and not on its length. The second set of values has scattering in proportion to the density of states, which in doped crystals missed measurements by more, nearly always falling short, and sometimes had the wrong sign.", "The highest power factor is sought among the dopings of 10¹⁷ to 10²¹ per cm³ that give the coefficient the carriers' own sign, and leave the Fermi level within 0.5 eV of the gap.", "Doping only moves the Fermi level in the static crystal's bands, which is crude at 10²¹ per cm³. Phonon drag and polarons are left out, and whether the crystal can be so doped or so heated isn't calculated.", "The remaining notes are on the crystal's structure and ground state.", "The ground state's two gaps alone don't show whether spin–orbit coupling has inverted the bands.", "Without spin–orbit coupling, the gap in r²SCAN+rVV10 of a compound of Pb, Bi or Po can be far wider than the real one, as it is in PbTe and Bi₂Te₃.", "With spin–orbit coupling a gap in r²SCAN+rVV10 is usually too narrow, unless the bands are inverted, so it needn't be nearer the real one than the gap without."], "caution": "Some of these results are doubtful; see the notes after them.", "values": {"net_doping_per_cm3": [1e+18, 1e+19, 1e+20, 1e+21], "seebeck_coefficient_microvolt_per_K": {"300 K": [608, 410, 218, 57], "600 K": [76, 466, 290, 107], "900 K": [-125, 77, 320, 147]}, "seebeck_coefficient_with_scattering_by_density_of_states_microvolt_per_K": {"300 K": [564, 368, 183, 30], "600 K": [-388, 160, 247, 67], "900 K": [-248, -252, 148, 100]}, "seebeck_coefficient_by_axis_microvolt_per_K": {"best conducting": {"300 K": [606, 408, 215, 48], "600 K": [22, 454, 280, 94], "900 K": [-190, -1, 302, 134]}, "second": {"300 K": [600, 402, 210, 60], "600 K": [218, 472, 288, 113], "900 K": [38, 230, 329, 153]}, "third": {"300 K": [672, 475, 281, 78], "600 K": [-41, 502, 335, 133], "900 K": [-154, 45, 351, 171]}}, "conductivity_over_relaxation_time_1e18_per_ohm_m_s": {"300 K": [0.028, 0.28, 2.7, 24], "600 K": [0.063, 0.25, 2.4, 21], "900 K": [0.59, 0.54, 2.2, 18]}, "conductivity_over_relaxation_time_by_axis_1e18_per_ohm_m_s": {"best conducting": {"300 K": [0.043, 0.43, 4.2, 34], "600 K": [0.1, 0.38, 3.6, 29], "900 K": [1.0, 0.88, 3.1, 25]}, "second": {"300 K": [0.034, 0.34, 3.2, 26], "600 K": [0.062, 0.29, 2.8, 24], "900 K": [0.46, 0.5, 2.5, 22]}, "third": {"300 K": [0.0058, 0.059, 0.64, 10], "600 K": [0.028, 0.086, 0.86, 9.7], "900 K": [0.28, 0.25, 0.91, 9.0]}}, "undoped_seebeck_coefficient_microvolt_per_K": {"300 K": -492, "600 K": -236, "900 K": -145}, "undoped_seebeck_coefficient_with_scattering_by_density_of_states_microvolt_per_K": {"300 K": -756, "600 K": -368, "900 K": -245}, "undoped_seebeck_coefficient_by_axis_microvolt_per_K": {"best conducting": {"300 K": -472, "600 K": -284, "900 K": -207}, "second": {"300 K": -420, "600 K": -105, "900 K": 14}, "third": {"300 K": -681, "600 K": -305, "900 K": -172}}, "undoped_conductivity_over_relaxation_time_1e18_per_ohm_m_s": {"300 K": 0.0003, "600 K": 0.075, "900 K": 0.6}, "undoped_conductivity_over_relaxation_time_by_axis_1e18_per_ohm_m_s": {"best conducting": {"300 K": 0.00043, "600 K": 0.12, "900 K": 1.1}, "second": {"300 K": 0.0003, "600 K": 0.064, "900 K": 0.46}, "third": {"300 K": 0.00016, "600 K": 0.037, "900 K": 0.29}}, "undoped_carriers_of_each_sign_per_cm3": {"300 K": 1900000000000000.0, "600 K": 7e+17, "900 K": 7.6e+18}, "fermi_level_below_the_valence_band_top_eV": {"300 K": [-0.12, -0.06, 0.01, 0.14], "600 K": [-0.28, -0.17, -0.05, 0.12], "900 K": [-0.33, -0.28, -0.13, 0.09]}, "conductivity_mass_in_electron_masses": {"300 K": [1.0, 1.0, 1.0, 1.2], "600 K": [1.1, 1.1, 1.2, 1.3], "900 K": [1.3, 1.3, 1.3, 1.5]}, "seebeck_mass_in_electron_masses": {"300 K": [2.4, 2.4, 2.4, 1.9], "600 K": [2.2, 2.2, 2.2, 2.0], "900 K": [2.1, 2.1, 2.1, 2.0]}, "highest_power_factor_over_relaxation_time_1e10_W_per_m_K2_s": {"300 K": 14, "600 K": 29, "900 K": 41}, "doping_at_that_power_factor_per_cm3": {"300 K": 2e+20, "600 K": 4e+20, "900 K": 7e+20}, "seebeck_coefficient_at_that_power_factor_microvolt_per_K": {"300 K": 153, "600 K": 170, "900 K": 170}, "gap_of_these_bands_eV": 0.47}, "structure": {"cell": {"a": 7.186, "b": 4.129, "c": 10.518, "beta": 99.43}, "sites": [["Bi", "2e", 0.1417, 0.25, 0.1412], ["Bi", "2e", 0.2668, 0.25, 0.5168], ["Se", "2e", 0.5306, 0.25, 0.3313], ["Se", "2e", 0.7614, 0.25, 0.0248], ["Se", "2e", 0.9483, 0.25, 0.6626]], "relaxed_in": "r²SCAN+rVV10", "starting_structure": "a calculated one from the Open Quantum Materials Database"}, "ground_state": {"method": "r²SCAN+rVV10", "program": "dft", "energy_above_hull_meV_per_atom": 36, "magnetic_order": "none"}, "notes_on_the_results": {"notes": ["The undoped crystal's own electrons and holes change the coefficient by 10 μV/K or more up to 10¹⁹ per cm³ at 600 K and up to 10²⁰ at 900 K, and the second set's often at heavier doping and lower temperature too. Those values, of which some even have their sign reversed, hang on the gap, and on giving electrons and holes the same relaxation time. r²SCAN usually makes a gap too narrow. HSE06 gives these bands a gap of 0.62 eV.", "The bands have a gap of 0.47 eV, against a gap of 0.96 eV without spin–orbit coupling.", "Within 0.3 eV of their top, the valence bands have maxima at a point near k = (0, 0.27, 0) (2 valleys), at Γ (one valley, 0.05 eV lower) and at a point near k = (0.05, 0.11, 0.06) (2 valleys, 0.29 eV lower). Here k is in the reciprocal axes of the conventional cell. Valleys with a barrier of under 15 meV between them count as one. Where two bands cross, the interpolation can make the crossing look like a valley.", "The sums count the calculated bands' states within 1.2 eV of the band edges, with BoltzTraP2's limit on the Fermi function's argument (fd._FD_XMAX) set to 60. For the second set, our script finds the mean squared velocity at each energy in bins of 0.005 meV, on up to eight randomly shifted k-meshes.", "BoltzTraP2 interpolated the bands from 1,118 k-points that symmetry leaves distinct, and misses further points near the edges by about 1 meV. The crystal's lattice planes lie up to 10.4 Å apart, so each k-point near a band edge was put on a line of 12 across the zone, at right angles to those planes. As a check, the sums were repeated with lines of half as many, and with a Fourier series that is smoother from one line to the next, each time with other random shifts. That changes the given tables of Seebeck coefficients and conductivities by 1% or less, with a coefficient's size taken as at least 86 μV/K and at most 500.", "The remaining notes are on the crystal's structure and ground state.", "The crystal lies 36 meV per atom above another structure of this formula, a measured one (COD 9011965) in space group R-3m."]}, "run_times": {"this_property": ["r²SCAN single point, 2 runs (10 atoms): 13 s (36 k-points) and 19 s (144 k-points) on 4 vCPUs (AMD EPYC).", "r²SCAN single point with band energies (10 atoms, 36 k-points, bands at 89 k-points): 12 s on 16 vCPUs (AMD EPYC).", "r²SCAN single point with band energies (10 atoms, 36 k-points, bands at 36 k-points): 18 s on 4 vCPUs (AMD EPYC).", "r²SCAN+SOC single point with band energies, 4 runs (10 atoms, 36 k-points): from 13 s (bands at 5 k-points) to 2.0 min (bands at 220 k-points) on 16 vCPUs (Intel Xeon), summing to 4.4 min.", "r²SCAN+SOC single point with band energies, 3 runs (10 atoms, 36 k-points, bands at 225 k-points): 2.4 to 2.6 min each on 16 vCPUs (Intel Xeon), summing to 7.7 min.", "BoltzTraP2, band interpolation and Boltzmann transport, 3 runs (10 atoms, 10 bands): from 26 s to 45 s (both of those: 1,118 irreducible k-points) on 4 vCPUs (AMD EPYC), summing to 1.8 min.", "BoltzTraP2, band interpolation and search for valleys (10 atoms, 10 bands, 449 irreducible k-points): 17 s on 4 vCPUs (AMD EPYC).", "Together these used 3.5 vCPU-hours."]}}